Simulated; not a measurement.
{"formula": "InSe", "space_group": "C2/m", "property": "band gap's change with temperature", "method": {"name": "the non-adiabatic theory of Allen, Heine and Cardona, with r²SCAN's electrons and harmonic phonons from displaced atoms in a supercell", "program": "VASP 6.6.1, with our DFT code for the Born charges, the electronic permittivity and the expansion's effect on the gap; UPET 0.3.1 for the learned potentials; phonopy 4.13.0 to test the phonons; and our own scripts for the force constants, the longest polar waves, Fröhlich's estimate and the expansion", "known_error": "In our tests on tetrahedral group IV, III–V and II–VI semiconductors, 12 slopes near 300 K were typically 12% off measurement, mostly too gentle, and 15 zero-point shifts 40% off (most against the values in Miglio et al., arXiv:2011.12765), mostly too large in size, but other crystals may err far more: in LiH the method missed nearly all of the gap's measured fall from 0 to 300 K."}, "notes": ["Each shift, and each change of the cell, is from the static crystal, whose atoms are at rest. A band edge's shift is positive upward in energy. The edges' wave vectors are the ground state's, and a real or warm crystal may order its valleys otherwise. Excitons, spin–orbit coupling and the phonons' anharmonicity are left out.", "The thermal expansion is by the quasi-harmonic approximation to first order, in the learned potential PET-OMAD, on a structure that the potential relaxed and DFT didn't. Its strains are put on the cell that is given, and DFT gives their effect on the gap.", "That expansion may be far off, as the learned potential that gives it has no dispersion, which layers, chains and molecules need.", "The phonons were calculated in one supercell, of 72 atoms and with one wave vector for its electrons, and interpolated to a mesh of 22×22×24, with a correction for longer polar waves.", "The vibrations are calculated without rVV10, in the cell that was relaxed with it.", "In our tests on layered HfS₂ and MoSe₂, the gap's fall from 0 to 300 K at a fixed lattice was a fifth and a half of the measured one (PMC9502516 and PMC8978178), and the expansion made both misses larger.", "Fröhlich's binding, αħω, is what the field of the polar phonons alone would give a carrier at its band edge, and is only for comparison. Its mass is the square of the mean of √m over directions and over the edge's bands, a polar phonon's energy from the edge.", "A band edge's k is in the reciprocal vectors of the cell that is given.", "The remaining notes are on the crystal's structure and ground state.", "The gap in r²SCAN+rVV10 is typically 20 to 30% too narrow, by our tests."], "caution": "Some of these results are doubtful; see the notes after them.", "values": {"slope_at_300_K_meV_per_K": null, "zero_point_shift_meV": null, "shift_at_300_K_meV": null, "change_from_0_to_300_K_meV": null, "band_gap_at_300_K_in_r²SCAN+rVV10_eV": null, "by_vibrations_at_a_fixed_lattice": {"slope_at_300_K_meV_per_K": -0.55, "zero_point_shift_meV": -58, "shift_at_300_K_meV": -190}, "valence_edge_at_a_fixed_lattice": {"at": "a point near k = (0.56, 0, −0.33)", "slope_at_300_K_meV_per_K": 0.18, "zero_point_shift_meV": 22, "shift_at_300_K_meV": 63}, "conduction_edge_at_a_fixed_lattice": {"at": "a point near k = (0.79, 0, −0.04)", "slope_at_300_K_meV_per_K": -0.37, "zero_point_shift_meV": -36, "shift_at_300_K_meV": -126}, "frohlich_coupling": {"hole": 0.54, "electron": 0.49}, "frohlich_binding_meV": {"hole": 13, "electron": 12}, "frohlich_mass_m_e": {"hole": 0.36, "electron": 0.29}, "mean_electronic_permittivity": 9.9, "mean_static_permittivity": 16.0, "mean_polar_phonon_meV": 24, "mean_phonon_meV": 16, "rms_displacement_along_one_axis_pm": {"Se": {"0 K": 4.5, "300 K": 11.7}, "In": {"0 K": 4.4, "300 K": 12.6}}}, "measured": ["Measured on InSe (layered, R3m): electronic permittivity 7 (along c, reflectivity).", "Measured on InSe (phase not stated): electronic permittivity 4.9 (along c).", "Measured on InSe (layered, R3m): electronic permittivity 7.34 (in the basal plane, reflectivity).", "Measured on InSe (phase not stated): static permittivity 10.6."], "structure": {"cell": {"a": 11.752, "b": 4.106, "c": 4.711, "beta": 110.35}, "sites": [["In", "4i", 0.1131, 0, 0.4644], ["Se", "4i", 0.3424, 0, 0.8506]], "relaxed_in": "r²SCAN+rVV10", "starting_structure": "a calculated one from the Materials Project"}, "ground_state": {"method": "r²SCAN+rVV10", "program": "our DFT code", "energy_above_hull_meV_per_atom": 14, "band_gap_eV": 1.26, "magnetic_order": "none"}, "notes_on_the_results": {"notes": ["The expansion changes the volume by +0.05% at 0 K and +1.04% at 300 K, by which temperature it has changed a by +0.79%, b by +0.20% and c by +0.48%.", "That would move the gap by −42 meV at 0 K and −38 meV at 300 K, with a slope of −0.090 meV/K.", "With that expansion the gap's shifts at 0 and 300 K would be −100 and −228 meV, with a slope of −0.641 meV/K. Those totals are too unsure to be among the values, and the shifts at a fixed lattice aren't those of a real crystal.", "Halving that mesh moves the shifts at 0 and 300 K by 6 and 1 meV, and the slope by 0.04 meV/K.", "The conduction edge's shift was taken 0.05 Å⁻¹ from it, at the nearest point that the sums' meshes hold, which makes it less sure.", "In VASP's runs for the vibrations, the gap between the wave vectors of the ground state's edges is 1.28 eV before any shift.", "The modes that slide and bend the layers are therefore rough, and so is the slope, which they feed.", "The remaining notes are on the crystal's structure and ground state.", "The crystal lies 14 meV per atom above another structure of this formula, one from the Materials Project in space group R3m."]}, "run_times": {"this_property": ["Our DFT code, r²SCAN single point (4 atoms, 147 k-points): 6 s on 4 vCPUs (AMD EPYC).", "Our DFT code, r²SCAN DFPT permittivity and Born charges with their ground state (4 atoms, 147 k-points, 784-point k-mesh for the density and further k-points of its own for the field's response): 30 s on 16 vCPUs (AMD EPYC).", "The learned potential PET-OMAD, relaxation, and quasi-harmonic phonons in supercells (4-atom unit cell): 74 s on 4 vCPUs (Intel Xeon).", "Our DFT code, r²SCAN+rVV10 single point, 4 runs (4 atoms, 360 k-points): 12 to 14 s each on 4 vCPUs (AMD EPYC), summing to 51 s.", "Our DFT code, r²SCAN+rVV10 single point with band energies, 9 runs (4 atoms, 100 k-points): from 7 s (bands at 1 k-point) to 17 s (bands at 90 k-points) on 4 vCPUs (AMD EPYC), summing to 94 s."]}}